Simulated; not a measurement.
{"formula": "La2ZnSe4", "space_group": "Fd-3m", "property": "large polarons", "method": {"name": "r²SCAN+rVV10, by Fröhlich's model and Feynman's solution of it, from the band masses, the Born charges and the vibrations at Γ, with the response to a field in r²SCAN", "program": "dft", "known_error": "In our tests on six simple semiconductors and halides, the electrons' coupling lay within 20% of the value that follows from measurements in five (listed by Devreese, arXiv:cond-mat/0004497) and was half of it in CuCl (whose measured phonon we took from memory), and holes, edges of d or f bands and compounds of Pb, Bi or Po weren't tested."}, "notes": ["Spin–orbit coupling is left out. Where an edge is made of the levels of Se, other than s levels, it can change that carrier's mass severalfold, and the other values change with the mass.", "Masses are in electron masses, at the polar phonons' energy from each band edge, and α is the Fröhlich coupling. The model leaves out short-range forces, which can trap a carrier whatever its α."], "caution": "Some of these results are doubtful; see the notes after them.", "structure": {"origin_choice": 2, "cell": {"a": 11.884}, "sites": [["La", "16c", 0, 0, 0], ["Zn", "8b", 0.375, 0.375, 0.375], ["Se", "32e", 0.2525, 0.2525, 0.2525]], "relaxed_in": "r²SCAN+rVV10", "starting_structure": "a guess, made by putting other elements into a known structure and scaling its cell"}, "values": {"electron_frohlich_coupling": 1.03, "electron_polaron_binding_meV": 25, "electron_polaron_mass_m_e": 0.27, "hole_frohlich_coupling": 2.39, "hole_polaron_binding_meV": 60, "hole_polaron_mass_m_e": 2.3, "mean_longitudinal_polar_phonon_meV": 24}, "ground_state": {"method": "r²SCAN+rVV10", "program": "dft", "energy_above_hull_meV_per_atom": 192, "magnetic_order": "none"}, "notes_on_the_results": {"notes": ["ε∞ is 6.72 and ε₀ is 17.7, and 1/ε∞ − 1/ε₀, as a mean over directions, is 0.0921. The longitudinal polar modes that screen most lie between 20 and 27 meV.", "Electrons, at Γ: the conductivity mass is 0.22, and α uses ⟨√m⟩² = 0.22. Summed over the polar modes, α is 1.03, and with a mean phonon of 24 meV the length √(ħ/2mω) is 26.5 Å. The polaron is bound by 25.5 meV, and its mass is 0.27.", "Holes, at Γ: the conductivity mass is 1.4, and α uses ⟨√m⟩² = 1.2, over 3 bands. Summed over the polar modes, α is 2.39, and with a mean phonon of 24 meV the length √(ħ/2mω) is 11.4 Å. The polaron is bound by 60.3 meV, and its mass is 2.3. The bands' mixing, which is left out, would make the polaron heavier. By direction and band, the masses run from about 0.25 to 3.5 or more, so one mass stands for them only roughly. Another valley at L, 0.08 eV further from the gap, is left out.", "With so narrow a calculated gap, ε∞ and a light band's mass can be far off, and the polarons' values with them.", "The remaining notes are on the crystal's structure and ground state.", "At its size, the gap in r²SCAN+rVV10 is typically 20 to 40% too narrow, by our tests, and can be under half the real one."]}, "run_times": {"this_property": ["r²SCAN+rVV10 finite-difference Γ-point phonons with their ground state (14 atoms, 5×5×5 k-mesh): 85 s on 16 vCPUs (Intel Xeon).", "r²SCAN DFPT permittivity and Born charges with their ground state (14 atoms, 5×5×5 k-mesh, further k-points of its own for the field's response): 49 s on 16 vCPUs (AMD EPYC).", "r²SCAN+rVV10 single point with band energies (14 atoms, 4×4×4 k-mesh, bands at 49 k-points): 37 s on 16 vCPUs (Intel Xeon).", "r²SCAN+rVV10 single point with band energies, 3 runs (14 atoms, 4×4×4 k-mesh, bands at 3 k-points): 14 to 16 s each on 4 vCPUs (Intel Xeon), summing to 45 s.", "Together these used 49 vCPU-minutes."]}}